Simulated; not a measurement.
{"formula": "Ag2PdAuBr6", "space_group": "P1", "property": "effective masses", "method": {"name": "r²SCAN+rVV10 without spin–orbit coupling or phonons, as the bare bands' conductivity masses, averaged over each edge's carriers at 300 K", "program": "The DFT code and BoltzTraP2 26.3.1"}, "notes": ["A carrier's mass is the harmonic mean over directions.", "The distance to the next band is the least at one k-point, among the states within 0.1 eV of the edge.", "The moments are held in their order, which a real crystal may have lost at 300 K. Another order, even of nearly the same energy, can halve or double a heavy mass.", "The remaining notes are on the crystal's structure and ground state.", "Without a U, the gap in r²SCAN+rVV10 of a compound with moments on an open d shell can be several times too narrow.", "r²SCAN+rVV10 can choose the wrong magnetic order, or give one to a crystal that really has none."], "caution": "Some of these results are doubtful; see the notes after them.", "structure": {"cell": {"a": 6.36, "b": 6.825, "c": 7.467, "alpha": 73.53, "beta": 69.61, "gamma": 62.94}, "sites": [["Ag", "1a", 0, 0, 0], ["Ag", "1a", 0.2418, 0.3912, 0.4985], ["Pd", "1a", 0.5012, 0.2091, 0.9759], ["Au", "1a", 0.491, 0.7119, 0.4866], ["Br", "1a", 0.0943, 0.7166, 0.7224], ["Br", "1a", 0.2513, 0.0618, 0.2667], ["Br", "1a", 0.4151, 0.0377, 0.7749], ["Br", "1a", 0.6044, 0.3791, 0.1643], ["Br", "1a", 0.7529, 0.3494, 0.6853], ["Br", "1a", 0.9076, 0.6795, 0.2724]], "relaxed_in": "r²SCAN+rVV10", "starting_structure": "a calculated one from the Alexandria database"}, "values": {"electron_mass_mₑ": 9.0, "electron_masses_by_direction_mₑ": {"at 7° from [01−1]": 5.6, "at 22° from the normal to the bc plane": 10, "along [111]": 16}, "electron_density_of_states_mass_mₑ": 7.1, "effective_density_of_conduction_states_at_300_K_per_cm3": 4.7e+20, "distance_to_the_next_conduction_band_of_its_spin_eV": 0.38, "hole_mass_mₑ": 9.0, "hole_masses_by_direction_mₑ": {"at 3° from [01−1]": 5.2, "at 13° from the normal to the bc plane": 10, "at 8° from [111]": 24}, "hole_density_of_states_mass_mₑ": 8.1, "effective_density_of_valence_states_at_300_K_per_cm3": 5.7e+20, "distance_to_the_next_valence_band_of_its_spin_eV": 0.31}, "ground_state": {"method": "r²SCAN+rVV10", "program": "dft", "energy_above_hull_meV_per_atom": 56, "magnetic_order": "antiferromagnetic"}, "notes_on_the_results": {"notes": ["The gap of these bands, 0.39 eV, is well under HSE06's, 1.09, so their edges may be other states than the real ones, or have other shapes.", "The magnetic cell is twice as large as the crystal's primitive cell. That folds the bands, so the next band can be the same one, brought from another wavevector.", "The remaining notes are on the crystal's structure and ground state.", "The crystal's relaxation moved far from the starting structure."], "on_the_method": {"known_error": "We have no test on magnets or on bands as narrow as its electrons' and holes', whose masses depend strongly on the functional, and whose real carriers often hop as small polarons."}}, "run_times": {"this_property": ["r²SCAN+rVV10 single point with band energies, 5 runs (20 atoms, 90 k-points, spin-polarised): from 69 s (bands at 2 k-points) to 4.5 min (bands at 320 k-points) on 16 vCPUs (Intel Xeon), summing to 15 min.", "BoltzTraP2, band interpolation and Boltzmann transport (20 atoms, 10 bands, 311 irreducible k-points): 4 s on 4 vCPUs (Intel Xeon).", "Together these used 4.1 vCPU-hours."]}}